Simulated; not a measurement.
{"title": "Co-reactant's ligand exchange, on hydroxylated hexagonal La₂O₃(0001), with 10.0 OH per nm²: first HfCl₄ binds at O–H and loses Cl as HCl; and in this step H₂O replaces the grafted group's Cl with OH, releasing HCl", "sort": "co-reactant's ligand exchange", "process": "Steps of this sort occur in a co-reactant's half-cycle of atomic layer deposition. These molecules and this surface are one of many combinations that were calculated for comparison, and need not be a working process.", "equation": "O–HfCl₃* + H₂O → O–HfCl₂(OH)* + HCl", "notation": "A star marks what is bound to the surface. The atoms before a grafted atom count the surface's hydrogens that its ligands have taken, and it may be bonded to more.", "surface": "hydroxylated hexagonal La₂O₃(0001), with 10.0 OH per nm², carrying the product of O–H* + HfCl₄ → O–HfCl₃* + HCl. Its Hf atom is bonded to one O and two OH of the face's own", "molecules": ["HfCl₄, hafnium tetrachloride", "H₂O, water", "HCl, hydrogen chloride"], "series": [{"series": "on several surfaces: first HfCl₄ binds at X–H and loses Cl as HCl; and in this step H₂O replaces the grafted group's Cl with OH, releasing HCl", "what_changes": "the surface", "here": "hydroxylated hexagonal La₂O₃(0001), with 10.0 OH per nm²"}, {"series": "on hydroxylated hexagonal La₂O₃(0001), with 10.0 OH per nm²: first MCl₄ binds at O–H and loses Cl as HCl; and in this step H₂O replaces the grafted group's Cl with OH, releasing HCl", "what_changes": "the central atom M", "here": "Hf"}, {"series": "on hydroxylated hexagonal La₂O₃(0001), with 10.0 OH per nm²: first HfL₄ binds at O–H and loses L as HL; and in this step H₂O replaces the grafted group's L with OH, releasing HL", "what_changes": "the ligand L", "here": "Cl"}], "method": {"slab": "The slab was cut from the bulk crystal, with 2 layers of five planes, of which the lowest is held. Water was split on it, at places that were sought with the learned potential PET-MAD and ranked in r²SCAN+rVV10. Its top layer is an oxyhydroxide, with one OH in twelve buried. Its back is bare and relaxed. The cell has r²SCAN+rVV10's own lattice constants. The ending has many forms. This is the lowest that a search found in this cell, and an adsorbate may bring about a lower one. For this record DFT relaxed all but the 45 held atoms of the slab's 111 (HfLa₃₆H₁₁O₆₀Cl₃), in a periodic cell of 11.79 by 11.79 Å at 120° (1.20 nm²) that is 27.5 Å high.", "dft": "Plane-wave PAW DFT in our DFT code, with a cutoff of 540 eV (around which the plane waves fade out), the Γ point alone, Gaussian smearing of 0.01 eV and a dipole correction. Each gas is one molecule in a box, at the same cutoff. Structures were converged on r²SCAN+rVV10's own forces, to 0.03 eV/Å unless a doubt says otherwise, by our optimiser, in which a learned potential only chooses the next point. Each energy is then a single point with a search for lower electronic states, magnetic ones included. The values in HSE06-D3(BJ), rev-vdW-DF2, RPBE and ωB97M-V are such single points on r²SCAN+rVV10's structures, and not those methods' own minima or saddles. RPBE has no dispersion term, so can put a state that dispersion binds, as it does a large adsorbed molecule, far too high.", "search": "Paths were searched with the potential PET-MAD (PET-MAD-S 1.6, learned from r²SCAN without spin), with D3(BJ) added. From 11 choices of reacting atoms it relaxed 220 poses with the bonds half made, tried to climb from 33 of them to saddles, and drove the bonds from 20 other starts, and found 19 paths, repeats included. The choices were of these sorts: at the grafted Hf, with the molecule's hydrogen going straight to the Cl; at the grafted Hf, with the molecule's proton passed on by an OH bonded to three La; at the grafted Hf, with the molecule's proton passed on by an OH bonded to one Hf and two La. A second learned potential made 168 further searches for saddles and relaxed 200 poses of the adsorbed gas. 8 of the lowest paths were then tried in DFT. The record gives one that runs downhill from the gas if there is one, and otherwise the lowest, preferring those without side reactions. Each saddle has a negative curvature in DFT, and was followed down on both sides. A lower path, or another reaction altogether, may exist. Any barrier between the gas and the path's start wasn't searched for in DFT.", "zero_point_terms": "They are harmonic, from the vibrations of 13 atoms at and around the reacting bonds, with all the others held. Each is for r²SCAN+rVV10's own states, and needn't suit a method whose value is between others.", "warnings": "The optimiser's points go through the program's interface for dynamics, which can warn of a trajectory's energy whenever the search jumps to an unrelated structure. A real change of electronic state at a given structure shows against its single point, and is then listed as a doubt."}, "known_errors": ["This sort of step missed our check against measurements. Against 4 measured apparent activation energies, of silanes with silica's OH and of water with Al–CH₃, with zero-point terms added, r²SCAN+rVV10 was off by 0.27 eV on average (31% of their mean size), and too low in 2. On the same structures the error was 0.26 eV (30%) in HSE06-D3(BJ), 0.28 eV (33%) in rev-vdW-DF2, 0.48 eV (56%) in RPBE. Of 5 differences over 0.3 eV between those cases, r²SCAN+rVV10 had the right sign in 3, and was off by 0.45 eV (55%) on average. One reference was measured in supercritical CO₂, and one is our slope through two measured rates. No barrier of a metal precursor, or on a nitride, was checked. As a rough test of energies, one molecule's ligand exchanges in r²SCAN+rVV10 released this share of a whole cycle's measured heat, which includes the film's condensation: 72% for Al₂O₃.", "In 97 random steps of this kind, searched with one potential, a second search with twice the tries found a path more than 0.1 eV lower, or one with no barrier, in 16, where barriers averaged 0.9 eV. Three slower ones hadn't ended, and neither search can find a mechanism that wasn't among its routes.", "On our structures, mostly of non-metals, VASP's single points repeated 133 of r²SCAN+rVV10's barriers to 0.008 eV on average (1% of their mean size), and 159 reaction energies to 0.012 eV (1%). A finer k-mesh moved such values by under 0.01 eV on average (under 1%), and by 0.17 eV at most.", "Energies are electronic ones, extrapolated to no smearing, with no zero-point, thermal or entropy terms and no spin–orbit coupling. They hold for this slab and coverage, and the slab's size wasn't varied for this case."], "doubts": ["Some of these results are doubtful; see the notes after them."], "reacting_bonds": {"site_and_mechanism": "at the grafted Hf, with the molecule's hydrogen going straight to the Cl", "bonds_to_form": ["H113–Cl111", "Hf108–O112"], "bonds_to_break": ["O112–H113"], "bonds_free_to_break_or_stay": ["La75–Cl111", "Hf108–Cl111"]}, "outcome": "Three saddles were found on the path. The path's largest rise is from the path's start to the products apart.", "values": [{"quantity": "barrier", "definition": "The energy of saddle 3 less that of the path's start. It's the path's largest rise from a minimum to a later saddle.", "eV": {"r²SCAN+rVV10": 1.13, "HSE06-D3(BJ)": 1.19, "rev-vdW-DF2": 1.06, "RPBE": 0.87, "ωB97M-V": 1.08}, "agreement": "The slab's 4 methods with dispersion span 0.13 eV, or 12% of r²SCAN+rVV10's value.", "zero_point_term_to_add_eV": {"r²SCAN+rVV10": -0.15}}, {"quantity": "saddle's energy from the gas", "definition": "The energy of saddle 3 less that of the reactants apart. It's negative where the saddle lies below the gas's level.", "eV": {"r²SCAN+rVV10": 0.17, "HSE06-D3(BJ)": 0.26, "rev-vdW-DF2": 0.19, "RPBE": 0.47, "ωB97M-V": 0.2}, "agreement": "The slab's 4 methods with dispersion agree on the sign, and span 0.09 eV, or 53% of r²SCAN+rVV10's value. RPBE, without dispersion, has the same sign as r²SCAN+rVV10.", "zero_point_term_to_add_eV": {"r²SCAN+rVV10": -0.05}}, {"quantity": "reverse barrier, out of an earlier well", "definition": "The energy of saddle 2 less that of intermediate 3. It's the largest such rise on the way back from the path's end. In RPBE, another of the path's saddles or minima gives a larger value, which is the one given. Intermediate 3 comes before the step's own change is complete, and from the path's end back to it the largest rise is only 0.10 eV in r²SCAN+rVV10.", "eV": {"r²SCAN+rVV10": 0.24, "HSE06-D3(BJ)": 0.24, "rev-vdW-DF2": 0.25, "RPBE": 0.42, "ωB97M-V": 0.26}, "agreement": "The slab's 4 methods with dispersion span 0.02 eV, or 8% of r²SCAN+rVV10's value.", "zero_point_term_to_add_eV": {"r²SCAN+rVV10": 0.0}}, {"quantity": "largest rise", "definition": "Each method's own largest rise from one state to a later one, between the reactants and the products, among the states that it calculated. In r²SCAN+rVV10 it's from the path's start to the products apart.", "eV": {"r²SCAN+rVV10": 1.54, "HSE06-D3(BJ)": 1.63, "rev-vdW-DF2": 1.4, "RPBE": 0.92, "ωB97M-V": 1.46}, "agreement": "The slab's 4 methods with dispersion span 0.23 eV, or 15% of r²SCAN+rVV10's value.", "zero_point_term_to_add_eV": {"r²SCAN+rVV10": -0.17}}, {"quantity": "adsorption energy", "definition": "The energy of the path's start less that of the reactants apart. It's negative where the gas binds. The value includes a change of the surface's own, in which La81–O101 parted. Only places near the reacting sites were searched.", "eV": {"r²SCAN+rVV10": -0.96, "HSE06-D3(BJ)": -0.93, "rev-vdW-DF2": -0.87, "RPBE": -0.39, "ωB97M-V": -0.88}, "agreement": "The slab's 4 methods with dispersion agree on the sign, and span 0.09 eV, or 9% of r²SCAN+rVV10's value. RPBE, without dispersion, has the same sign as r²SCAN+rVV10.", "zero_point_term_to_add_eV": {"r²SCAN+rVV10": 0.1}}, {"quantity": "reaction energy", "definition": "The energy of the products apart less that of the reactants apart. It's negative where the step releases energy. The surface after was relaxed from this path's end, and may not be in its lowest form.", "eV": {"r²SCAN+rVV10": 0.57, "HSE06-D3(BJ)": 0.7, "rev-vdW-DF2": 0.54, "RPBE": 0.52, "ωB97M-V": 0.58}, "agreement": "The slab's 4 methods with dispersion agree on the sign, and span 0.16 eV, or 28% of r²SCAN+rVV10's value. RPBE, without dispersion, has the same sign as r²SCAN+rVV10.", "zero_point_term_to_add_eV": {"r²SCAN+rVV10": -0.08}}, {"quantity": "reaction energy before anything leaves", "definition": "The energy of the path's end less that of the reactants apart.", "eV": {"r²SCAN+rVV10": 0.07, "HSE06-D3(BJ)": 0.16, "rev-vdW-DF2": 0.09, "RPBE": 0.42, "ωB97M-V": 0.15}, "agreement": "The slab's 4 methods with dispersion agree on the sign, and span 0.09 eV. RPBE, without dispersion, has the same sign as r²SCAN+rVV10.", "zero_point_term_to_add_eV": {"r²SCAN+rVV10": -0.05}}, {"quantity": "desorption energy of what leaves", "definition": "The energy of the products apart less that of the path's end. It includes the surface's relaxation afterwards, and no barrier to it was searched for.", "eV": {"r²SCAN+rVV10": 0.51, "HSE06-D3(BJ)": 0.54, "rev-vdW-DF2": 0.45, "RPBE": 0.1, "ωB97M-V": 0.43}, "agreement": "The slab's 4 methods with dispersion agree on the sign, and span 0.11 eV, or 22% of r²SCAN+rVV10's value. RPBE, without dispersion, has the same sign as r²SCAN+rVV10.", "zero_point_term_to_add_eV": {"r²SCAN+rVV10": -0.03}}], "rate_constants": {"about": "log₁₀ of rates in s⁻¹ over one saddle at one site, by harmonic transition-state theory. Each takes its method's energies, and r²SCAN+rVV10's quantum vibrations of the atoms that the zero-point terms cover, with those under 50 cm⁻¹ raised to that. The spread is that of the methods with dispersion. It isn't the whole error, since tunnelling, other paths, anharmonic motion and the other atoms' entropy are left out. None is given where a barrier is too low for the theory, or from a molecule that the method binds by under 3kT. They haven't been checked against measurements, and aren't rates of growth or etching.", "tables": [{"of": "From the gas over saddle 3. It's for a free site and an ideal gas at 1 Torr, and holds while adsorbed molecules mostly desorb again. None is given where they would mostly fill the site. The products lie above this saddle, so the whole step can be far slower.", "rates": [{"celsius": 200, "log10_per_second": {"r²SCAN+rVV10": 2.0, "HSE06-D3(BJ)": 1.0, "rev-vdW-DF2": 1.8, "RPBE": -1.2, "ωB97M-V": 1.7}, "spread_in_decades": 1.0}, {"celsius": 300, "log10_per_second": {"r²SCAN+rVV10": 2.3, "HSE06-D3(BJ)": 1.5, "rev-vdW-DF2": 2.1, "RPBE": -0.4, "ωB97M-V": 2.0}, "spread_in_decades": 0.8}, {"celsius": 400, "log10_per_second": {"r²SCAN+rVV10": 2.5, "HSE06-D3(BJ)": 1.8, "rev-vdW-DF2": 2.4, "RPBE": 0.2, "ωB97M-V": 2.3}, "spread_in_decades": 0.7}]}, {"of": "From the path's start over saddle 3. The molecule can desorb instead, so this doesn't rank gases by how readily they react. The products lie above this saddle, so the whole step can be far slower.", "rates": [{"celsius": 100, "log10_per_second": {"r²SCAN+rVV10": 0.2, "HSE06-D3(BJ)": -0.6, "rev-vdW-DF2": 1.3, "RPBE": 3.8, "ωB97M-V": 0.9}, "spread_in_decades": 1.9}, {"celsius": 200, "log10_per_second": {"r²SCAN+rVV10": 3.2, "HSE06-D3(BJ)": 2.5, "rev-vdW-DF2": 4.0, "RPBE": 6.0, "ωB97M-V": 3.7}, "spread_in_decades": 1.5}, {"celsius": 300, "log10_per_second": {"r²SCAN+rVV10": 5.1, "HSE06-D3(BJ)": 4.6, "rev-vdW-DF2": 5.8, "RPBE": 7.5, "ωB97M-V": 5.6}, "spread_in_decades": 1.2}, {"celsius": 400, "log10_per_second": {"r²SCAN+rVV10": 6.5, "HSE06-D3(BJ)": 6.1, "rev-vdW-DF2": 7.1, "RPBE": 8.5, "ωB97M-V": 6.9}, "spread_in_decades": 1.0}]}, {"of": "Backwards from intermediate 3 over saddle 2. In RPBE another saddle or minimum gives a larger rise, so there the step is probably slower.", "rates": [{"celsius": 100, "log10_per_second": {"r²SCAN+rVV10": 8.6, "HSE06-D3(BJ)": 8.6, "rev-vdW-DF2": 8.4, "RPBE": 6.7, "ωB97M-V": 8.3}, "spread_in_decades": 0.3}, {"celsius": 200, "log10_per_second": {"r²SCAN+rVV10": 9.3, "HSE06-D3(BJ)": 9.2, "rev-vdW-DF2": 9.1, "RPBE": 7.8, "ωB97M-V": 9.0}, "spread_in_decades": 0.3}, {"celsius": 300, "log10_per_second": {"r²SCAN+rVV10": 9.7, "HSE06-D3(BJ)": 9.7, "rev-vdW-DF2": 9.6, "RPBE": 8.4, "ωB97M-V": 9.5}, "spread_in_decades": 0.2}, {"celsius": 400, "log10_per_second": {"r²SCAN+rVV10": 10.0, "HSE06-D3(BJ)": 10.0, "rev-vdW-DF2": 9.9, "RPBE": 8.9, "ωB97M-V": 9.8}, "spread_in_decades": 0.2}]}]}, "notes": ["Where two minima follow each other on the path, the saddle between them wasn't located. They can differ in conformation or in bonding.", "A separate search over sites and conformers found no product of this equation alone that lies more than 0.05 eV below this path's.", "The first path began above the adsorbed complex, and had its top at +0.70 eV from the reactants apart in r²SCAN+rVV10. So the potential also drove the step's bonds from that complex, and DFT tried the lowest of those paths. This record gives the second path. The first's last energy is +0.57 eV."], "states": {"about": "All of these are r²SCAN+rVV10's, unless a key names another method. An atom's number is its place in the cell, and a bonded neighbour is any atom within about 1.3 times the sum of the covalent radii, which at a saddle can be a mere contact. Energies count from the surface before the step, with any arriving gas far away. An imaginary wavenumber is from DFT's curvature along a direction that the optimiser's model gave, so its size is a lower limit. Stiff vibrations are the harmonic ones above 1300 cm⁻¹, of the atoms around the reacting bonds alone. A slab's gap and edges are those of the whole thin slab at its k-points, surface states and underside included, so they aren't the material's own. Where a molecule has no bound empty level, its LUMO is a state of its box. The dipole is the whole cell's, and is positive where its positive end is on top.", "in_order": [{"state": "the surface before the step", "is": "a minimum", "lengths_Å": {"La75–Cl111": 3.25, "Hf108–Cl111": 2.49}, "stiff_vibrations_per_cm": [3640, 3726], "bonded_neighbours_Å": {"La75": "O82 2.33, O70 2.42, O69 2.49, O89 2.49, O87 2.62, O91 2.77, O65 3.02, Cl111 3.25", "Hf108": "O89 1.95, O100 2.11, O92 2.17, Cl109 2.46, Cl111 2.49, Cl110 2.50", "Cl111": "Hf108 2.49, La75 3.25"}, "bader_charges_e": {"La75": 2.13, "Hf108": 2.59, "Cl111": -0.74}, "gap_eV": {"r²SCAN+rVV10": 4.17, "HSE06-D3(BJ)": 5.05}, "band_edges_from_the_vacuum_eV": {"r²SCAN+rVV10": {"highest_filled": -6.35, "lowest_empty": -2.18}, "HSE06-D3(BJ)": {"highest_filled": -6.99, "lowest_empty": -1.94}}, "dipole_e_Å": -0.48}, {"state": "the arriving gas", "is": "a molecule of H₂O", "lengths_Å": {"O112–H113": 0.96}, "stiff_vibrations_per_cm": [1642, 3811, 3913], "bonded_neighbours_Å": {"O112": "H113 0.96, H114 0.96", "H113": "O112 0.96"}, "bader_charges_e": {"O112": -1.13, "H113": 0.57}, "homo_lumo_gap_eV": {"r²SCAN+rVV10": 7.22, "HSE06-D3(BJ)": 7.97}}, {"state": "the path's start", "is": "a minimum", "energy_eV": -0.96, "lengths_Å": {"H113–Cl111": 2.63, "Hf108–O112": 4.91, "O112–H113": 0.97, "La75–Cl111": 3.27, "Hf108–Cl111": 2.5}, "stiff_vibrations_per_cm": [1640, 2968, 3622, 3723, 3734], "bonded_neighbours_Å": {"La75": "O82 2.32, O70 2.43, O69 2.46, O89 2.48, O87 2.60, O91 2.67, Cl111 3.27", "Hf108": "O89 1.94, O100 2.10, O92 2.17, Cl109 2.47, Cl110 2.49, Cl111 2.50", "Cl111": "Hf108 2.50, La75 3.27", "O112": "H113 0.97, H114 1.00, La81 2.64", "H113": "O112 0.97"}, "bader_charges_e": {"La75": 2.13, "Hf108": 2.59, "Cl111": -0.74, "O112": -1.27, "H113": 0.6, "sum over the atoms from the gas": -0.03}, "gap_eV": {"r²SCAN+rVV10": 4.2, "HSE06-D3(BJ)": 5.23}, "dipole_e_Å": -0.53, "other_bonds_since_the_reactants": "O65–La81 and La81–O112 formed, and La81–O101 parted"}, {"state": "intermediate 1", "is": "a minimum", "energy_eV": -0.87, "lengths_Å": {"H113–Cl111": 2.86, "Hf108–O112": 3.98, "O112–H113": 0.98, "La75–Cl111": 3.77, "Hf108–Cl111": 2.48}, "other_bonds_since_the_reactants": "La75–O112 and La81–O112 formed"}, {"state": "saddle 1", "is": "a saddle", "energy_eV": -0.25, "lengths_Å": {"H113–Cl111": 2.23, "Hf108–O112": 3.2, "O112–H113": 0.97, "La75–Cl111": 3.12, "Hf108–Cl111": 2.67}, "angles_deg": {"O112–H113–Cl111": 141, "La75–Cl111–H113": 106, "Hf108–Cl111–H113": 78, "H113–O112–Hf108": 75, "Cl111–Hf108–O112": 62}, "imaginary_wavenumber_per_cm": 82, "stiff_vibrations_per_cm": [1625, 2928, 3624, 3627, 3811], "bonded_neighbours_Å": {"La75": "O82 2.34, O70 2.43, O69 2.50, O89 2.56, O87 2.63, O91 2.77, O65 2.92, Cl111 3.12", "Hf108": "O89 1.95, O92 2.05, O100 2.07, Cl109 2.42, Cl111 2.67, Cl110 2.70", "Cl111": "Hf108 2.67, La75 3.12", "O112": "H114 0.96, H113 0.97", "H113": "O112 0.97"}, "bader_charges_e": {"La75": 2.13, "Hf108": 2.6, "Cl111": -0.76, "O112": -1.22, "H113": 0.6}, "gap_eV": {"r²SCAN+rVV10": 4.12, "HSE06-D3(BJ)": 5.1}, "dipole_e_Å": -0.4, "other_bonds_since_the_reactants": "La73–Cl110 formed"}, {"state": "intermediate 2", "is": "a minimum", "energy_eV": -0.43, "lengths_Å": {"H113–Cl111": 2.41, "Hf108–O112": 2.33, "O112–H113": 0.97, "La75–Cl111": 3.19, "Hf108–Cl111": 2.67}, "other_bonds_since_the_reactants": "La73–Cl110 formed"}, {"state": "saddle 2", "is": "a saddle", "energy_eV": -0.05, "lengths_Å": {"H113–Cl111": 1.82, "Hf108–O112": 2.2, "O112–H113": 1.04, "La75–Cl111": 4.12, "Hf108–Cl111": 4.01}, "angles_deg": {"O112–H113–Cl111": 172, "La75–Cl111–H113": 76, "Hf108–Cl111–H113": 35, "H113–O112–Hf108": 109, "Cl111–Hf108–O112": 44}, "imaginary_wavenumber_per_cm": 28, "stiff_vibrations_per_cm": [1602, 2461, 3051, 3714, 3788], "bonded_neighbours_Å": {"La75": "O82 2.36, O70 2.42, O69 2.51, O89 2.53, O87 2.60, O91 2.66, O65 2.83", "Hf108": "O89 1.96, O92 2.06, O100 2.10, O112 2.20, Cl109 2.46, Cl110 2.55", "Cl111": "none", "O112": "H114 0.97, H113 1.04, Hf108 2.20", "H113": "O112 1.04"}, "bader_charges_e": {"La75": 2.14, "Hf108": 2.64, "Cl111": -0.75, "O112": -1.25, "H113": 0.61}, "gap_eV": {"r²SCAN+rVV10": 4.11, "HSE06-D3(BJ)": 5.12}, "dipole_e_Å": -0.55}, {"state": "intermediate 3", "is": "a minimum", "energy_eV": -0.29, "lengths_Å": {"H113–Cl111": 1.86, "Hf108–O112": 2.18, "O112–H113": 1.03, "La75–Cl111": 4.61, "Hf108–Cl111": 4.64}, "stiff_vibrations_per_cm": [1594, 2497, 3676, 3693, 3819], "bonded_neighbours_Å": {"La75": "O82 2.36, O70 2.41, O89 2.49, O87 2.52, O69 2.52, O91 2.67, O65 2.87", "Hf108": "O89 1.94, O100 2.09, O92 2.14, O112 2.18, Cl109 2.47, Cl110 2.48", "Cl111": "none", "O112": "H114 0.96, H113 1.03, Hf108 2.18", "H113": "O112 1.03"}, "bader_charges_e": {"La75": 2.15, "Hf108": 2.63, "Cl111": -0.75, "O112": -1.27, "H113": 0.63}, "gap_eV": {"r²SCAN+rVV10": 4.16, "HSE06-D3(BJ)": 5.09}, "dipole_e_Å": -0.54}, {"state": "saddle 3", "is": "a saddle", "energy_eV": 0.17, "lengths_Å": {"H113–Cl111": 1.29, "Hf108–O112": 2.05, "O112–H113": 2.4, "La75–Cl111": 5.12, "Hf108–Cl111": 4.36}, "angles_deg": {"O112–H113–Cl111": 132, "La75–Cl111–H113": 56, "Hf108–Cl111–H113": 15, "H113–O112–Hf108": 89, "Cl111–Hf108–O112": 49}, "imaginary_wavenumber_per_cm": 248, "stiff_vibrations_per_cm": [2790, 3567, 3752, 3845], "bonded_neighbours_Å": {"La75": "O82 2.34, O70 2.43, O89 2.49, O69 2.52, O87 2.58, O91 2.71, O112 2.84", "Hf108": "O89 1.95, O112 2.05, O100 2.11, O92 2.21, Cl109 2.47, Cl110 2.50", "Cl111": "H113 1.29", "O112": "H114 0.96, Hf108 2.05, La75 2.84", "H113": "Cl111 1.29"}, "bader_charges_e": {"La75": 2.15, "Hf108": 2.63, "Cl111": -0.36, "O112": -1.29, "H113": 0.35}, "gap_eV": {"r²SCAN+rVV10": 4.09, "HSE06-D3(BJ)": 4.86}, "dipole_e_Å": -0.3}, {"state": "the path's end", "is": "a minimum", "energy_eV": 0.07, "lengths_Å": {"H113–Cl111": 1.33, "Hf108–O112": 2.04, "O112–H113": 3.21, "La75–Cl111": 5.15, "Hf108–Cl111": 4.24}, "stiff_vibrations_per_cm": [2250, 3541, 3743, 3862], "bonded_neighbours_Å": {"La75": "O82 2.35, O70 2.43, O89 2.49, O69 2.54, O87 2.59, O112 2.69, O91 2.72", "Hf108": "O89 1.94, O112 2.04, O100 2.11, O92 2.20, Cl110 2.50, Cl109 2.51", "Cl111": "H113 1.33", "O112": "H114 0.96, Hf108 2.04, La75 2.69", "H113": "Cl111 1.33"}, "bader_charges_e": {"La75": 2.16, "Hf108": 2.65, "Cl111": -0.44, "O112": -1.29, "H113": 0.38}, "gap_eV": {"r²SCAN+rVV10": 4.18, "HSE06-D3(BJ)": 4.95}, "dipole_e_Å": -0.29, "other_bonds_since_the_reactants": "La75–O112 formed"}, {"state": "the surface after the step", "is": "a minimum", "lengths_Å": {"Hf108–O112": 2.05}, "stiff_vibrations_per_cm": [3595, 3739, 3850], "bonded_neighbours_Å": {"La75": "O82 2.34, O70 2.43, O89 2.47, O69 2.52, O87 2.62, O91 2.73, O112 2.79", "Hf108": "O89 1.96, O112 2.05, O100 2.10, O92 2.23, Cl109 2.46, Cl110 2.50", "O112": "H114 0.96, Hf108 2.05, La75 2.79"}, "bader_charges_e": {"La75": 2.14, "Hf108": 2.63, "O112": -1.29}, "gap_eV": {"r²SCAN+rVV10": 4.08, "HSE06-D3(BJ)": 4.84}, "band_edges_from_the_vacuum_eV": {"r²SCAN+rVV10": {"highest_filled": -6.0, "lowest_empty": -1.92}, "HSE06-D3(BJ)": {"highest_filled": -6.62, "lowest_empty": -1.78}}, "dipole_e_Å": -0.23, "other_bonds_since_the_reactants": "La75–O112 formed"}, {"state": "the leaving gas", "is": "a molecule of HCl", "lengths_Å": {"H113–Cl111": 1.28}, "stiff_vibrations_per_cm": [2972], "bonded_neighbours_Å": {"Cl111": "H113 1.28", "H113": "Cl111 1.28"}, "bader_charges_e": {"Cl111": -0.29, "H113": 0.29}, "homo_lumo_gap_eV": {"r²SCAN+rVV10": 7.77, "HSE06-D3(BJ)": 8.29}}]}, "structures": {"about": "Positions in Å of the reacting groups and the atoms that hold them, with the vacuum along +z. The slab is periodic in its plane, so two bonded atoms may be printed a cell apart. The minima and saddles are r²SCAN+rVV10's.", "the path's start": "La75 -3.85 11.57 15.90; La81 -7.87 11.41 15.63; O89 -4.20 9.23 16.62; O92 -3.49 6.91 17.49; O100 -1.82 9.50 17.65; Hf108 -3.65 8.85 18.44; Cl109 -2.31 7.71 20.18; Cl110 -5.93 8.19 19.19; Cl111 -4.13 11.21 19.13; O112 -7.47 11.92 18.18; H113 -6.67 11.70 18.68; H114 -7.57 12.92 18.19", "saddle 1": "La75 -4.01 11.42 15.85; La81 -8.15 11.70 15.94; O89 -4.07 9.01 16.68; O92 -2.37 6.86 17.65; O100 -1.55 9.39 17.67; Hf108 -3.29 8.53 18.40; Cl109 -3.19 8.23 20.80; Cl110 -5.10 6.53 18.36; Cl111 -3.85 11.08 18.94; O112 -6.27 9.26 19.33; H113 -5.73 10.04 19.54; H114 -6.11 8.64 20.05", "saddle 2": "La75 -4.02 11.43 15.79; La81 -8.17 11.69 15.96; O89 -4.01 9.12 16.82; O92 -2.54 6.71 17.54; O100 -1.56 9.36 17.63; Hf108 -3.23 8.42 18.48; Cl109 -1.84 7.94 20.45; Cl110 -5.25 6.89 18.69; Cl111 -2.81 12.23 19.64; O112 -4.31 9.81 19.80; H113 -3.83 10.73 19.79; H114 -4.31 9.53 20.72", "saddle 3": "La75 -3.90 11.51 15.89; La81 -8.07 11.68 15.87; O89 -4.07 9.12 16.53; O92 -3.17 6.89 17.63; O100 -1.67 9.54 17.54; Hf108 -3.50 8.93 18.39; Cl109 -2.15 8.29 20.36; Cl110 -5.78 8.29 19.18; Cl111 -0.92 12.05 20.01; O112 -3.84 10.93 18.66; H113 -1.75 11.08 19.85; H114 -4.53 11.26 19.25", "the path's end": "La75 -3.92 11.51 15.89; La81 -8.07 11.68 15.88; O89 -4.06 9.10 16.52; O92 -3.01 6.90 17.67; O100 -1.65 9.50 17.52; Hf108 -3.49 8.93 18.36; Cl109 -2.21 8.76 20.52; Cl110 -5.69 7.97 19.08; Cl111 -0.84 11.80 20.01; O112 -4.05 10.89 18.51; H113 -1.34 10.58 20.21; H114 -4.03 11.40 19.31"}, "notes_on_the_results": {"doubts": ["In the path's start, from which the barrier counts, the gas is bonded to La81 and not to the reacting site. It binds there by 0.96 eV in r²SCAN+rVV10, so much of that value may be its release, and not the reaction's own barrier."]}, "run_times": ["search for the lowest product with the learned potential PET-MAD and D3(BJ), 2 runs (113 to 114 atoms): 415 to 424 s each on 16 vCPUs (AMD EPYC, Intel Xeon).", "first guesses at the step's saddles with the learned potential PET-MAD and D3(BJ), 2 runs (113 to 114 atoms): 500 to 509 s each on 16 vCPUs (AMD EPYC).", "relaxations with a learned potential, and not DFT, 3 runs (111 to 114 atoms): 29 to 35 s each on one shared H100.", "checks of the proposed structures with the learned potential PET-MAD and D3(BJ), 3 runs (113 to 114 atoms): 55 to 480 s each on 8 vCPUs (AMD EPYC).", "r²SCAN+rVV10 relaxation in our DFT code, with the learned potential PET-MAD choosing the steps, 18 runs (108 to 114 atoms): 50 to 229 s each on 16 vCPUs (AMD EPYC, AMD EPYC 9755, Intel Xeon).", "r²SCAN+rVV10 single point in our DFT code, with a search for lower electronic states, 34 runs (108 to 114 atoms): 75 to 352 s each on 16 vCPUs (AMD EPYC, AMD EPYC 9755, AMD EPYC 9R45, Intel Xeon, Intel Xeon 6975P-C).", "r²SCAN+rVV10 relaxation of a molecule in our DFT code, with the learned potential PET-MAD choosing the steps, 4 runs (2 to 5 atoms): 12 to 31 s each on 8 vCPUs (AMD EPYC, AMD EPYC 9755, Intel Xeon).", "r²SCAN+rVV10 single point of a molecule in our DFT code, with a search for lower electronic states, 4 runs (2 to 5 atoms): 15 to 47 s each on 8 vCPUs (AMD EPYC, AMD EPYC 9755, Intel Xeon).", "relaxations with the learned potential PET-MAD and D3(BJ), 2 runs (111 to 112 atoms): 76 to 113 s each on 16 vCPUs (Intel Xeon).", "search for the step's paths with the learned potential PET-MAD and D3(BJ) (114 atoms): 6,291 s on 16 vCPUs (AMD EPYC).", "searches for saddles and their ends with a learned potential, and not DFT, 3 runs (114 atoms): 66 to 629 s each on one shared H100.", "turning groups about their bonds, with no energies: 3 s on 4 vCPUs (Intel Xeon).", "r²SCAN+rVV10 search for saddles and their ends in our DFT code, with the learned potential PET-MAD choosing the steps, 2 runs (114 atoms): 2,972 to 12,451 s each on 16 vCPUs (AMD EPYC, AMD EPYC 9755).", "rev-vdW-DF2 single point of a molecule in our DFT code, with a search for lower electronic states, 3 runs (2 to 3 atoms): 11 to 41 s each on 8 vCPUs (AMD EPYC, AMD EPYC 9755, Intel Xeon).", "RPBE single point of a molecule in our DFT code, with a search for lower electronic states, 3 runs (2 to 3 atoms): 6 to 24 s each on 8 vCPUs (AMD EPYC, AMD EPYC 9755, Intel Xeon).", "HSE06-D3(BJ) single point of a molecule in our DFT code, with a search for lower electronic states, 3 runs (2 to 3 atoms): 12 to 52 s each on 8 vCPUs (AMD EPYC, AMD EPYC 9755, Intel Xeon).", "ωB97M-V single point of a molecule in our DFT code, with a search for lower electronic states, 3 runs (2 to 3 atoms): 34 to 86 s each on 8 vCPUs (AMD EPYC, AMD EPYC 9755, Intel Xeon).", "rev-vdW-DF2 single point in our DFT code, with a search for lower electronic states, 3 runs (111 to 114 atoms): 58 to 125 s each on 16 vCPUs (AMD EPYC, AMD EPYC 9755).", "RPBE single point in our DFT code, with a search for lower electronic states, 3 runs (111 to 114 atoms): 46 to 74 s each on 16 vCPUs (AMD EPYC, Intel Xeon 6975P-C).", "HSE06-D3(BJ) single point in our DFT code, with a search for lower electronic states, 3 runs (111 to 114 atoms): 15 to 22 s each on one H100.", "ωB97M-V single point in our DFT code, with a search for lower electronic states, 3 runs (111 to 114 atoms): 31 to 48 s each on one H100.", "rev-vdW-DF2 single points on 6 structures in our DFT code, with a search for lower electronic states, 2 runs (114 atoms): 541 to 1,510 s each on 16 vCPUs (Intel Xeon, Intel Xeon 6975P-C).", "RPBE single points on 6 structures in our DFT code, with a search for lower electronic states, 2 runs (114 atoms): 518 to 585 s each on 16 vCPUs (AMD EPYC 9755, Intel Xeon).", "HSE06-D3(BJ) single points on 6 structures in our DFT code, with a search for lower electronic states, 2 runs (114 atoms): 86 to 98 s each on one H100.", "ωB97M-V single points on 6 structures in our DFT code, with a search for lower electronic states, 2 runs (114 atoms): 213 to 218 s each on one H100.", "r²SCAN+rVV10 force constants by finite differences in our DFT code, 16 runs (111 to 114 atoms): 910 to 1,777 s each on 16 vCPUs (AMD EPYC, AMD EPYC 9755, Intel Xeon, Intel Xeon 6975P-C).", "r²SCAN+rVV10 force constants by finite differences in our DFT code, 3 runs (2 to 3 atoms): 35 to 71 s each on 8 vCPUs (AMD EPYC, AMD EPYC 9755, Intel Xeon).", "search for paths from the adsorbed complex with the learned potential PET-MAD and D3(BJ) (114 atoms): 1,899 s on 8 vCPUs (AMD EPYC).", "r²SCAN+rVV10 search for a saddle in our DFT code, with the learned potential PET-MAD choosing the steps, 2 runs (114 atoms): 249 to 492 s each on 16 vCPUs (AMD EPYC 9755)."]}